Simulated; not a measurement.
{"formula": "Bi2MgTiO6", "space_group": "P4mm", "property": "spin–orbit splittings at the band edges", "method": {"name": "r²SCAN with spin–orbit coupling", "program": "dft", "known_error": "In our tests on 11 semiconductors with no atom heavier than tellurium, r²SCAN's split-off energies were typically 5% under the measured ones (in Carrier and Wei, arXiv:cond-mat/0403409), while its gaps are usually too narrow, and its spin splittings have had only one test against measurement (Sakano et al., arXiv:1205.3005)."}, "notes": ["The bands, and so the gap, were made self-consistent with spin–orbit coupling, with no atom moved.", "Coordinates of k are in the reciprocal axes of the conventional cell.", "The remaining notes are on the crystal's structure and ground state.", "The gap in r²SCAN is typically 20 to 30% too narrow, by our tests.", "With spin–orbit coupling a gap in r²SCAN is usually too narrow, so it needn't be nearer the real one than the gap without."], "structure": {"cell": {"a": 5.28, "c": 4.769}, "sites": [["Bi", "2c", 0.5, 0, 0], ["Mg", "1a", 0, 0, 0.4279], ["Ti", "1b", 0.5, 0.5, 0.4216], ["O", "1a", 0, 0, 0.8353], ["O", "1b", 0.5, 0.5, 0.7924], ["O", "4d", 0.2574, 0.2574, 0.2838]], "relaxed_in": "r²SCAN", "starting_structure": "a calculated one from the Alexandria database"}, "values": {"r²SCAN_gap_without_the_coupling_eV": 1.74, "r²SCAN_gap_with_the_coupling_eV": 1.46, "valence_top_at": "near k = (0.49, 0.49, 0)", "conduction_bottom_at": "near k = (0.01, 0.01, 0.5)", "valence_spin_splitting_meV": 3, "valence_spin_splitting_coefficient_α_eV_Å": 0.1, "conduction_spin_splitting_meV": 14, "conduction_spin_splitting_coefficient_α_eV_Å": 0.4}, "ground_state": {"method": "r²SCAN", "program": "dft", "energy_above_hull_meV_per_atom": 63, "magnetic_order": "none"}, "notes_on_the_results": {"notes": ["Without the coupling, neither edge is a threefold level that lies clear of the other bands, so no split-off energy is given.", "Spins at the valence edge: the band's two branches lie 2.7 meV apart. The edge lies 0.018 Å⁻¹ from M, where time reversal makes them meet, and under 1 meV higher than the band there. Near M they part by 2αk, with a linear coefficient α of 0.10 eV Å across [0 0 1] and next to nothing along it. The two branches carry next to no spin. What they have is about 1% of a full spin, and its share on one axis, 50%, doesn't count.", "Spins at the conduction edge: the band's two branches lie 14 meV apart. The edge lies 0.018 Å⁻¹ from Z, where time reversal makes them meet, and 3.7 meV lower than the band there. Near Z they part by 2αk, with a linear coefficient α of 0.40 eV Å across [0 0 1] and next to nothing along it. The spins circle round the point at right angles to k, in Rashba's pattern. Their component along any one axis makes up at most 50% of their squared length, with each direction of k weighted by its splitting squared. Rashba's pattern makes up 100% of the spins' squared length, with the same weights.", "The remaining notes are on the crystal's structure and ground state.", "Another structure of this formula, one from the Materials Project in space group R3, lies 49 meV per atom below the crystal."]}, "run_times": {"this_property": ["r²SCAN+SOC single point with band energies (10 atoms, 72 k-points, with a search for the band edges over many further k-points): 32 s on 16 vCPUs (Intel Xeon)."]}}